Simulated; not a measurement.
{"formula": "V3Fe2Ga2", "space_group": "R-3m", "property": "relaxed structure and formation energy", "method": {"name": "r²SCAN", "program": "dft", "known_error": "On magnetic metals in our tests, it missed measured formation enthalpies by 0.08 eV per atom and volumes by 2% on average. Its competing phases and elements may have used any of our builds. Put on one zero, their energies agreed within 0.13 meV per atom in nine of ten, but about one magnetic run in fifty ended in another state."}, "notes": ["A learned potential took the relaxation's first steps, and DFT finished it. No distortion of lower symmetry was looked for, except any that an order of spins or orbitals brings, so the crystal may be unstable against one.", "The hull is built from a list of measured and predicted phases of these elements, in the same method. Most of those were relaxed by a learned potential and then loosely by DFT, which in a few left the potential's cell as it was.", "In our tests the cohesive energies of 22 transition metals missed by 0.4 eV per atom on average, and a compound carries its elements' errors in proportion.", "The states at the Fermi level are averaged over about 0.1 eV.", "A label such as V1 counts that element's sites, in the structure's order.", "The formation energy is relative to bcc V, ferromagnetic bcc Fe and α-Ga.", "Our list of phases has no other structure of this formula, so none was compared.", "r²SCAN puts the magnetic metals Cr, Fe and Co too low in energy beside many of their compounds, so one that has been made can seem unstable, most of all where that element is among its competing phases. In our tests, the formation energies of CoSb, Co₂P, Zr₂Co, HfCo₂, FeGe, FeSi and Cr₃Si lay about 0.1 to 0.2 eV per atom above measured ones, but those of Pt's alloys with Cr or Fe (CrPt₃, FePt, FePt₃ and Fe₃Pt) lay about as far below.", "r²SCAN can give a metal moments that are too large, or that the real one lacks, and can choose the wrong order."], "values": {"formation_energy_eV_per_atom": -0.162, "energy_above_hull_meV_per_atom": 66, "cohesive_energy_eV_per_atom": 4.31, "band_gap_eV": 0.0, "states_at_fermi_level_per_eV_per_atom": 0.54, "unenhanced_sommerfeld_coefficient_mJ_per_K2_per_mol_of_atoms": 1.27, "density_g_per_cm3": 7.44, "volume_Å3_per_atom": 12.88, "magnetic_order": "antiferromagnetic", "kind_of_order_is_decided_in_this_method": true, "net_moment_μB_per_formula_unit": 0.0, "dimensions_of_bonding": 3, "is_polar": false, "nearest_neighbours_Å": {"V–Fe": 2.39, "Fe–Ga": 2.51}, "neighbours": {"V1": "6 Fe at 2.58 Å, 2 V at 2.65 Å and 6 Ga at 2.90 Å", "V2": "4 Fe (1 at 2.39 and 3 at 2.98 Å), 4 V (3 at 2.50 and 1 at 2.65 Å) and 6 Ga (3 at 2.63 and 3 at 2.95 Å)", "Fe": "7 V (1 at 2.39, 3 at 2.58 and 3 at 2.98 Å) and 4 Ga (1 at 2.51 and 3 at 2.52 Å)", "Ga": "4 Fe (1 at 2.51 and 3 at 2.52 Å), 9 V (3 at 2.63, 3 at 2.90 and 3 at 2.95 Å) and 1 Ga at 2.73 Å"}, "shortest_distances_of_other_pairs_Å": {"Fe–Fe": 3.02}, "lowest_mixture_of_other_formulas": [{"formula": "VGa", "space_group": "P4/mmm", "share_of_atoms": 0.524, "formation_energy_eV_per_atom": -0.301, "structure_is_by_analogy": true}, {"formula": "VFe3", "space_group": "Immm", "share_of_atoms": 0.381, "formation_energy_eV_per_atom": -0.115, "structure_is_from": "our own calculations"}, {"formula": "V3Ga", "space_group": "Fm-3m", "share_of_atoms": 0.095, "formation_energy_eV_per_atom": -0.278, "structure_is_from": "our own calculations"}], "energy_above_that_mixture_meV_per_atom": 66}, "structure": {"cell": {"a": 4.186, "c": 17.832}, "sites": [["V", "3a", 0, 0, 0], ["V", "6c", 0, 0, 0.1485], ["Fe", "6c", 0, 0, 0.2825], ["Ga", "6c", 0, 0, 0.4235]], "relaxed_in": "r²SCAN", "before_relaxation": {"source": "a calculated one from the Alexandria database", "space_group": "R-3m", "cell": {"a": 4.142, "c": 17.76}, "sites": [["V", "3a", 0, 0, 0], ["V", "6c", 0, 0, 0.1526], ["Fe", "6c", 0, 0, 0.2854], ["Ga", "6c", 0, 0, 0.4238]]}}, "run_times": {"relaxation_and_ground_state": ["The learned potential PET-OMat, first guess at the structure, which DFT may not use (7 atoms): 8 s on 4 vCPUs (AMD EPYC).", "r²SCAN single point, 6 runs (7 atoms, spin-polarised): from 12 s (108 k-points) to 3.1 min (784 k-points, light settings) on 4 vCPUs (Intel Xeon), summing to 8.0 min.", "r²SCAN single point (14 atoms, 392 k-points, spin-polarised, light settings): 16 s on 16 vCPUs (Intel Xeon).", "r²SCAN relaxation, 5 runs (spin-polarised): from 9 s (7 atoms, 500 k-points, 4 steps) to 22 s (7 atoms, 500 k-points, 7 steps) on 16 vCPUs (Intel Xeon), summing to 82 s.", "r²SCAN single point, 12 runs (7 atoms): from 8 s (675 k-points, light settings) to 1.9 min (500 k-points, spin-polarised, light settings) on 4 vCPUs (Intel Xeon), summing to 6.2 min.", "r²SCAN single point, 11 runs (14 atoms, spin-polarised): from 6 s (392 k-points, light settings) to 2.0 min (350 k-points, light settings) on 16 vCPUs (Intel Xeon), summing to 6.2 min.", "r²SCAN single point with band energies (14 atoms, 675 k-points, bands at 144 k-points, spin-polarised): 89 s on 16 vCPUs (Intel Xeon).", "Together these used 3.4 vCPU-hours."]}}